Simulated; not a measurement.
{"formula": "InSb", "space_group": "F-43m", "property": "point defect", "of": {"defect": "interstitial W"}, "method": {"name": "HSE06 supercell at one k-point, with the atoms relaxed from where r²SCAN+rVV10 left them after a search in PBEsol, and corrected for its size", "program": "VASP 6.6.1, with our DFT code for the band gap and the permittivities, and pydefect 0.10.1 for the correction", "known_error": "Twelve levels of V to Ni in five semiconductors, none an oxide or halide, lay 0.2 eV too near the valence band on average and up to 0.75; those tests had no relaxation in the hybrid and no 4d or 5d guest. This method failed a later check on impurities of many sorts, though it would have passed without the cases in Ge. It missed 11 of 52 measured levels, and we allowed at most a fifth. With each missed one put at a band edge, it was off by 17% of the gap on average, and a guess of mid-gap by 24%. That leaves out 54 more, which it hadn't settled or hadn't been run for. Of the 33 in hosts other than Ge it missed 2, and was off by 9%, against that guess's 24%."}, "notes": ["Charges from +4 to −4 were calculated, in a supercell of 54 atoms whose images lie 13.8 Å apart. There, at one mean-value k-point, away from Γ, VASP relaxed 39 defect structures with PBEsol, and then, with r²SCAN+rVV10, the best at each charge that the defect held. A relaxation stops, often at its first step in the second functional, once it is predicted to gain under 4 meV more in the first or 8 meV in the second, and that gain is counted. One that runs out of steps may have up to 50 meV left. The size correction (after Kumagai and Oba) uses a static permittivity of 16.0, from our DFT code's perturbation theory with r²SCAN. That functional gives this crystal a direct gap of only 0.12 eV, so the permittivity is a rough one, from a coarse k-mesh that avoids the points of high symmetry.", "Each charge's spin was chosen at a k-point that splits degenerate levels, and in PBEsol unless another came close there, so a higher one may be the true one. Only its likeliest places were calculated, so a lower one may have been missed. Only the nearest neighbours are listed, so longer bonds may be left out.", "Spin–orbit coupling is left out, though it is strong in the 5d shell of W, so any level or spin that involves that shell is less sure.", "The remaining notes are on the crystal's structure and ground state.", "With spin–orbit coupling a gap in r²SCAN+rVV10 is usually too narrow, so it needn't be nearer the real one than the gap without."], "caution": "The crystal's structure or ground state is in some doubt; see the notes after the results.", "structure": {"cell": {"a": 6.521}, "sites": [["In", "4a", 0, 0, 0], ["Sb", "4c", 0.25, 0.25, 0.25]], "relaxed_in": "r²SCAN+rVV10", "starting_structure": "a measured one from the Crystallography Open Database"}, "values": {}, "ground_state": {"method": "r²SCAN+rVV10", "program": "our DFT code", "energy_above_hull_meV_per_atom": 0, "magnetic_order": "none"}, "notes_on_the_results": {"notes": ["The defect's levels aren't settled, since at a charge of 0 and −4 the whole cell rearranged. Started from the same rearrangement, the perfect supercell gains nothing that matters in PBEsol, so the rearrangement is the defect's own, and reaches too far for this cell. The study goes on without counting those runs of the defect, so none of the numbers below is settled. That leaves no calculated state at a charge of −4, though one there may be stable. It may lie far lower, so any formation energy below may be far too high, and any charge beyond those that were calculated is a guess.", "VASP then relaxed the perfect cell and ten of the defect's structures in HSE06, on the same lattice but without dispersion forces. The perfect cell's atoms hardly moved. The valence-band top is the perfect cell's highest level, moved by r²SCAN's step from its k-point to the true top, and the gap of 0.4 eV is HSE06's by our DFT code. Spin–orbit coupling is left out, and may narrow that gap by up to a few tenths of an eV.", "As the Fermi level rises through the gap, the defect's charge goes from +3 to +2, then +1, then 0. (+3/+2) lies 0.15 eV above the valence-band top and 0.22 eV below the conduction-band bottom. (+2/+1) lies 0.16 eV above the valence-band top and 0.20 eV below the conduction-band bottom. (+1/0) isn't settled: at a charge of 0, a state that holds its electron may be missing. It isn't known whether the defect can turn negative.", "Counting from the valence-band top, the study from r²SCAN+rVV10's energies, in the same gap, has (+3/+2) at 0.03 eV; (+2/+1) at 0.35 eV; (+1/0) not settled.", "At a charge of +3, with three unpaired electrons and 89% of the atoms' spin on one W, it has 4 Sb at 2.72 to 2.81 Å and 2 In at 3.19 to 3.30 Å. At a charge of +2, with four unpaired electrons and 91% of the atoms' spin on one W, it has 4 In at 2.94 to 3.11 Å and 5 Sb at 3.01 to 3.13 Å. At a charge of +1, with three unpaired electrons and 90% of the atoms' spin on one W, it has 3 In at 2.70 to 3.07 Å and 3 Sb at 2.74 Å.", "The defect's own relaxation in HSE06 gained 0.03 eV at +4, 0.03 eV at +3, 0.03 eV at +2, 0.38 eV at +1, 0.07 eV at 0, 0.15 eV at −1, 0.09 eV at −2 and 0.11 eV at −3.", "At a charge of +2 the defect can capture an electron from the conduction-band bottom, which frees 0.20 eV. Its luminescence isn't settled, since its levels aren't, so these numbers are only for information. The atoms then rearrange, by 51.1 amu^½ Å in mass-weighted distance, and give 0.60 eV to phonons, which is more than that, so it gives off no light. Of that relaxation, 0.02 eV is the correction for the cell's size, mostly for the ions' polarisation beyond it. The motion and its forces are only those within the cell. An atom moves by 1.5 Å or more, so that distance is too long if a like site lies nearer. By the forces that set off that motion, the phonons' mean energy is 6 meV, and so the Huang–Rhys factor is 105. The two states' parabolas cross 0.07 eV up, which is the classical barrier to capture without light. Any error in HSE06's gap passes into these energies.", "At a charge of 0, −2 and −4 at least one starting structure didn't settle, or rearranged the whole cell, and is left out. Where W has a partly filled d or f shell, its levels are less sure, since its starting structures and spins come from semilocal functionals, and a hybrid too can misplace such a shell. That near the valence-band top, and at so high a charge, (+3/+2) and (+2/+1) may not lie in the gap at all, given the error of the correction for the cell's size.", "These further numbers aren't settled. States at a charge of 0 and −4 aren't counted, since the whole cell rearranged before the hybrid's own relaxation. If they are counted, then by HSE06's own states, at +4, +3, +2, +1, 0, −1, −2, −3 and −4, (+1/0) lies 0.61 eV inside the conduction band, the uncounted state at a charge of 0 misses being stable by 0.72 eV and the uncounted state at a charge of −4 misses being stable by 4.95 eV.", "No functional gave this defect settled charges or levels, so there are none to compare.", "The remaining notes are on the crystal's structure and ground state.", "In r²SCAN+rVV10, a gap as narrow as this crystal's is often half the real one, or less."]}, "run_times": {"this_property": ["Our DFT code, r²SCAN single point, 2 runs (2 atoms): 3 s (8×8×8 k-mesh) and 7 s (5×5×5 k-mesh) on 4 vCPUs (Intel Xeon).", "Our DFT code, r²SCAN single point with band energies, 4 runs (2 atoms, 7×7×7 k-mesh): from 4 s (bands at 4 k-points) to 12 s (bands at 2 k-points) on 4 vCPUs (Intel Xeon), summing to 30 s.", "Our DFT code, HSE06 single point (2 atoms, 6×6×6 k-mesh): 5 s on 16 vCPUs (Intel Xeon).", "Our DFT code, HSE06 single point with band energies, 3 runs (2 atoms, 6×6×6 k-mesh, bands at 2 k-points): 9 to 46 s each on 16 vCPUs (Intel Xeon), summing to 65 s.", "Our DFT code, r²SCAN DFPT permittivity and Born charges with their ground state (2 atoms, 5×5×5 k-mesh): 37 s on 4 vCPUs (Intel Xeon).", "Our DFT code, r²SCAN DFPT Γ-point phonons with their ground state (2 atoms, 5×5×5 k-mesh): 40 s on 4 vCPUs (Intel Xeon).", "pydefect, finite-size charge corrections, 56 runs: 2 to 4 s each on 4 vCPUs, summing to 2.2 min.", "Its runs, timed or not, include those on the perfect crystal, and the semilocal search for the defect's structures."]}}